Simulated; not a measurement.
{"formula": "Cs3Ca2PaO6", "space_group": "C2/m", "property": "orbital make-up of the electronic states", "method": {"name": "r²SCAN, with Löwdin's projections of the states", "program": "our DFT code", "known_error": "In our tests on 61 crystals, our DFT code and VASP agreed within 0.05 eV on a centre and 1 point on a share nine times in ten, but another choice of orbitals often changes a share by 10 to 60% of itself, and typically moves a centre by 0.1 eV, or by 0.3 for an early metal's d and 0.7 for a metal's p."}, "notes": ["Our DFT code projects the states on free atoms' orbitals, made orthogonal by Löwdin's method, and our own script averages over energy, so counts and shares are approximate.", "A shell's centre is the mean energy of the middle 80% of its filled states, over all its element's atoms, and its marks are the means around their 10% and 90% points. Its count includes its share of the bonds, so a formally empty shell has one too.", "What a shell has below the lowest energy that is counted, as in the 2s bands of N, O and F, is left out, so its count can be short.", "Energies are from the valence-band top, and states are counted down to −12 eV, or −17 for Cs 5p. A shell may have gaps between its marks, so its centre is a mean and needn't be a level. Weight in a distant band can pull a mark far out, and the centre too.", "In reality the 5f states of Pa are much changed by spin–orbit coupling and by correlation, which are left out, so their figures are only a rough guide.", "The shares of the highest filled and the lowest empty state are means over any states that are degenerate with them. Those within 0.3 eV can differ, since a flatter band nearby can outweigh that state.", "The empty d shell of Ca is projected on for the shares, and not for the counts.", "The empty d shell of Cs isn't projected on, so the other atoms' shares take in part of that weight.", "The d shells of Ca and Pa are wide enough to take in part of the neighbours' states, so their weight in the filled states can be too high.", "These states are calculated without spin–orbit coupling, which would split Cs 5p.", "The remaining notes are on the crystal's structure and ground state.", "Few compounds of Pa have been made, so a missing competing phase is likelier than usual.", "Where empty 5f levels set the gap, that in r²SCAN can be far narrower than a hybrid functional's, and we haven't tested it against measurement.", "With spin–orbit coupling a gap in r²SCAN is usually too narrow, so it needn't be nearer the real one than the gap without."], "caution": "Some of these results are doubtful; see the notes after them.", "structure": {"cell": {"a": 6.203, "b": 10.747, "c": 7.138, "beta": 106.73}, "sites": [["Cs", "2a", 0, 0, 0], ["Cs", "4g", 0, 0.3297, 0], ["Ca", "4h", 0, 0.1666, 0.5], ["Pa", "2d", 0, 0.5, 0.5], ["O", "4i", 0.2512, 0, 0.6694], ["O", "8j", 0.2085, 0.3475, 0.6665]], "relaxed_in": "r²SCAN", "starting_structure": "a calculated one from the Alexandria database"}, "values": {"filled_shells": {"Cs 5p": {"electrons_per_atom": 5.9, "centre_eV": -8.0, "lower_mark_eV": -9.4, "upper_mark_eV": -7.0}, "Pa 6d": {"electrons_per_atom": 1.7, "centre_eV": -2.18, "lower_mark_eV": -3.5, "upper_mark_eV": -1.6}, "Pa 5f": {"electrons_per_atom": 1.5, "centre_eV": -1.03, "lower_mark_eV": -1.8, "upper_mark_eV": -0.2}, "O 2p": {"electrons_per_atom": 5.1, "centre_eV": -1.23, "lower_mark_eV": -2.3, "upper_mark_eV": -0.3}}, "shares_within_0.3_eV_of_the_valence_band_top_percent": {"O 2p": 82, "Pa 5f": 5, "Ca 3d": 3, "the rest": 9}, "shares_within_0.3_eV_of_the_conduction_band_bottom_percent": {"Pa 5f": 22, "Ca 3d": 8, "Pa 6d": 3, "O 2p": 1, "the rest": 66}, "shares_of_the_highest_filled_state_percent": {"O 2p": 82, "Pa 5f": 6, "Ca 3d": 4, "the rest": 9}, "shares_of_the_lowest_empty_state_percent": {"Ca 3d": 14, "Pa 6d": 7, "O 2p": 2, "the rest": 77}}, "ground_state": {"method": "r²SCAN", "program": "our DFT code", "energy_above_hull_meV_per_atom": 0, "magnetic_order": "none"}, "notes_on_the_results": {"notes": ["The highest energy at which Cs 5p holds most of the states is −6.73 eV, and the next band begins 4.00 eV above that.", "The rest of the states lies in shells that aren't named, such as most elements' outer s, or in no orbital, as between the atoms. At the conduction-band bottom it is so large that the named shells are a poor description. Most metals' empty p shells aren't projected on, so their neighbours' counts and shares take in part of that weight."]}, "run_times": {"this_property": ["Our DFT code, r²SCAN single point with density of states, 2 runs (12 atoms, 100 k-points, 968-point k-mesh for the density of states): 36 to 45 s each on 16 vCPUs (Intel Xeon).", "Of these, the runs added for the analysis of the shells (methods run: r²SCAN) used 9.6 vCPU-minutes.", "Of these, the runs added for the analysis of the band edges (methods run: r²SCAN) used 12 vCPU-minutes.", "A calculation may also rest on runs that weren't added for it."]}}